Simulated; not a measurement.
{"formula": "BaSrS2", "space_group": "P4/mmm", "property": "effective masses", "method": {"name": "r²SCAN+rVV10 without spin–orbit coupling or phonons, as the bare bands' conductivity masses, averaged over each edge's carriers at 300 K", "program": "The DFT code and BoltzTraP2 26.3.1", "known_error": "In our tests against HSE06 with spin–orbit coupling, r²SCAN's mean masses were 8% off for the electrons of 12 semiconductors and 13% off for the holes of nine, which were mostly too light."}, "notes": ["A carrier's mass is the harmonic mean over directions.", "The distance to the next band is the least at one k-point, among the states within 0.1 eV of the edge.", "Spin–orbit coupling splits a degenerate valence top, and can make the holes' density-of-states mass lighter.", "The remaining notes are on the crystal's structure and ground state.", "The gap in r²SCAN+rVV10 is typically 20 to 30% too narrow, by our tests."], "caution": "The crystal's structure or ground state is in some doubt; see the notes after the results.", "values": {"electron_mass_mₑ": 0.44, "electron_masses_by_direction_mₑ": {"in the ab plane": 0.4, "along c": 0.52}, "electron_density_of_states_mass_mₑ": 0.8, "effective_density_of_conduction_states_at_300_K_per_cm3": 1.8e+19, "conduction_bottom_at": "Γ", "distance_to_the_next_conduction_band_eV": 0.0, "hole_mass_mₑ": 0.84, "hole_masses_by_direction_mₑ": {"in the ab plane": 0.75, "along c": 1.1}, "hole_density_of_states_mass_mₑ": 2.6, "effective_density_of_valence_states_at_300_K_per_cm3": 1e+20, "valence_top_at": "Γ", "distance_to_the_next_valence_band_eV": 0.0}, "structure": {"cell": {"a": 4.401, "c": 6.221}, "sites": [["Ba", "1a", 0, 0, 0], ["Sr", "1d", 0.5, 0.5, 0.5], ["S", "1b", 0, 0, 0.5], ["S", "1c", 0.5, 0.5, 0]], "relaxed_in": "r²SCAN+rVV10", "starting_structure": "a calculated one from the Open Quantum Materials Database"}, "ground_state": {"method": "r²SCAN+rVV10", "program": "dft", "energy_above_hull_meV_per_atom": 36, "magnetic_order": "none"}, "notes_on_the_results": {"notes": ["Two bands meet at the valence top, to within 5 meV.", "The remaining notes are on the crystal's structure and ground state.", "Another structure of this formula, one from Alexandria in space group R-3m, lies 23 meV per atom below the crystal."]}, "run_times": {"this_property": ["r²SCAN+rVV10 single point with band energies, 7 runs (4 atoms, 72 k-points): from 5 s (bands at 1 k-point) to 12 s (bands at 320 k-points) on 4 vCPUs (AMD EPYC), summing to 65 s.", "BoltzTraP2, band interpolation and Boltzmann transport (4 atoms, 7 bands, 779 irreducible k-points): 32 s on 4 vCPUs (AMD EPYC).", "Together these used 6.5 vCPU-minutes."]}}